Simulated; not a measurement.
{"formula": "YSi", "space_group": "Cmcm", "property": "electron–phonon coupling and superconductivity", "method": {"name": "Harmonic phonons and their coupling to the electrons by linear response in r²SCAN, without spin–orbit coupling, and then the isotropic Eliashberg equations, with an assumed μ* of 0.13, the conventional value (arXiv:cond-mat/9604124), which we take at the phonons' root mean square energy", "program": "dft", "known_error": "In our tests on 39 superconductors it gave 0.3 to 5.5 times the measured transition temperature, and typically 1.3 times, on 20 its λ was typically 1.5 times the value inferred from experiment, and a few metals that hardly superconduct, or don't, got transitions of up to 12 K."}, "notes": ["The mesh of phonons stands for a supercell 12 Å wide. The electrons' smearing of 0.4 eV, with which the phonons were calculated, can hide a weak charge-density wave.", "A transition temperature of zero means that none was found down to 0.1 K."], "caution": "Some of these results are doubtful; see the notes after them.", "structure": {"cell": {"a": 4.287, "b": 10.561, "c": 3.84}, "sites": [["Y", "4c", 0, 0.1404, 0.25], ["Si", "4c", 0, 0.4244, 0.25]], "relaxed_in": "r²SCAN", "starting_structure": "a calculated one from the Materials Project"}, "values": {"electron_phonon_coupling_lambda": 0.26, "lambda_by_the_element_that_moves": {"Y": 0.15, "Si": 0.12}, "three_lowest_branches_share_of_lambda_percent": 34, "most_strongly_coupled_share_of_the_zone_that_gives_half_of_lambda_percent": 37, "superconducting_temperature_K": 0.0, "superconducting_temperature_at_other_mu_star_K": {"0.10": 0, "0.16": 0}, "superconducting_temperature_anisotropic_K": 0.0, "sommerfeld_coefficient_with_phonon_enhancement_mJ_per_K2_per_mol_of_formula_units": 2.8, "states_of_both_spins_at_fermi_level_per_eV_per_atom": 0.47, "plasma_energy_eV": 3.8, "root_mean_square_fermi_speed_1e6_m_per_s": 0.5, "coupling_weighted_logarithmic_mean_phonon_energy_meV": 23, "coupling_weighted_root_mean_square_phonon_energy_meV": 26, "lambda_times_mean_square_phonon_energy_meV2": 180, "phonon_energy_below_which_half_of_lambda_lies_meV": 20, "highest_phonon_energy_meV": 42}, "ground_state": {"method": "r²SCAN", "program": "dft", "energy_above_hull_meV_per_atom": 0, "magnetic_order": "none"}, "notes_on_the_results": {"notes": ["With an eighth of the points on the mesh for the Fermi surface, λ comes out 2% lower. The full mesh's density of states is within 3% of the converged one. The phonons' own mesh wasn't refined. The phonons were calculated directly at none of the wavevectors that would double the primitive cell, so an instability there could be missed."]}, "run_times": {"this_property": ["r²SCAN single point (4 atoms, 120 k-points): 5 s on 4 vCPUs (AMD EPYC).", "r²SCAN relaxation (4 atoms, 448 k-points, 4 steps): 10 s on 4 vCPUs (AMD EPYC).", "r²SCAN relaxation (4 atoms, 2,496 k-points, 4 steps): 8 s on 16 vCPUs (AMD EPYC).", "r²SCAN DFPT electron–phonon coupling with its ground state, Boltzmann resistivity and Eliashberg equations (4 atoms, 9×9×9 k-mesh, 3×3×3 q-mesh, 22×22×22 fine k- and q-mesh): 21 min on 60 vCPUs (Intel Xeon).", "Together these used 21 vCPU-hours."]}}